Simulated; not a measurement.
{"formula": "KBiF6", "space_group": "Ia-3", "property": "band gap", "method": {"name": "HSE06, without phonons or spin–orbit coupling, but for the values that name the coupling", "program": "dft", "known_error": "In our tests on ten ionic halides to which it gave 4 to 6 eV, HSE06 was 1.1 to 2.6 eV narrower than the measured band gap."}, "notes": ["The change that spin–orbit coupling makes to the gap is from HSE06 made self-consistent with it."], "values": {"band_gap_eV": 5.4, "gap_type": "indirect", "valence_top_at": "H", "conduction_bottom_at": "Γ", "least_direct_gap_eV": 5.48, "least_direct_gap_at": "Γ", "band_gap_with_spin_orbit_eV": 5.44, "least_direct_gap_with_spin_orbit_eV": 5.51}, "structure": {"cell": {"a": 10.32}, "sites": [["K", "8a", 0, 0, 0], ["Bi", "8b", 0.25, 0.25, 0.25], ["F", "48e", 0.1014, 0.14, 0.3093]], "relaxed_in": "r²SCAN", "starting_structure": "a calculated one from the Materials Project"}, "ground_state": {"method": "r²SCAN", "program": "dft", "energy_above_hull_meV_per_atom": 0, "band_gap_eV": 3.93, "band_gap_with_spin_orbit_eV": 3.96, "magnetic_order": "none"}, "run_times": {"this_property": ["HSE06 single point with band energies (32 atoms, 3×3×3 k-mesh, bands at 3 k-points): 68 s on 16 vCPUs (AMD EPYC).", "HSE06 single point (32 atoms, 2×2×2 k-mesh): 13 s on 16 vCPUs (AMD EPYC).", "HSE06+SOC single point (32 atoms, 2×2×2 k-mesh): 53 s on 32 vCPUs (AMD EPYC).", "Together these used 50 vCPU-minutes."]}}